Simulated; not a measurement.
{"step": "Si–Si + H₂O → Si–OH + H–Si", "site": "a vacancy of O", "place": "0.1 Å into the Si₀.₇₅Ge₀.₂₅ from interface 1, strained Si₀.₇₅Ge₀.₂₅(110) under SiO₂", "stack": "SiO₂ on strained Si₀.₇₅Ge₀.₂₅(110)", "series": ["the reactions of one O vacancy (at O161, a vacancy of O) in a stack of SiO₂ on strained Si₀.₇₅Ge₀.₂₅(110), by the reagent"], "model": "The clean cell has 231 atoms and is 10.9 × 11.5 Å in the plane. It repeats 19 Å of Si₀.₇₅Ge₀.₂₅ and 12 Å of amorphous SiO₂, with no vacuum. In the plane the Si₀.₇₅Ge₀.₂₅ has r²SCAN's lattice constant of Si (a = 5.444 Å). The alloy has its share of Ge in each plane, at random, but its atoms that bond to the film's anions are all Si, and so are those that bear H. Its band edges are those of a 16-atom cell, which in r²SCAN lay within 0.06 eV (about 10% of the gap) of the mean of six random 64-atom ones. The film is one small, fully bonded network of about 2.3 g/cm³, which stands in for the glass. The channel's atoms with one, two and three bonds to O number 10, 1 and 0 at interface 1, and 10, 0 and 0 at interface 2. The cell has the bonds of a model of SiO₂ on Si(110). That is one of 48 networks that were annealed by switching bonds under a model of springs, with six H atoms on chosen sorts of site. The learned potential PET-MAD relaxed the lowest, and r²SCAN chose among eight for a low energy, a clean gap, a small field in the channel and a usual density. The cell was aged until 47 anneals and pushes with PET-MAD proposed nothing that r²SCAN put 0.01 eV lower. r²SCAN then relaxed its atoms and its period. A real interface has many local structures, and this is only one.", "method": "Plane-wave PAW DFT in our DFT code, with waves that fade out about a cutoff of 510 eV and end at 561, the one k-point (¼, ¼, ¼) and 0.01 eV of Gaussian smearing. A model of springs sketched routes for this step, with its possible partners and the sides from which they meet. A learned potential followed those, and proposed 4 routes. The meta-GGA r²SCAN took a single point at each one's top, and relaxed the ends of each, with all atoms free in a fixed lattice. It ran a climbing-image nudged elastic band of five inner images on 3 of them, and the one with about the lowest top is given, with a preference for the named bonds and for low ends. The screened hybrid HSE06 then relaxed that route's ends and band again. The values in the double range-separated hybrid HISS are single points on HSE06's structures. The values in r²SCAN+rVV10 and the GGA RPBE are single points on r²SCAN's structures. The periodic images of each stage's fitted dipole are removed by this study's own model of layered dielectrics. Every functional's start, top and end were solved with a search for lower electronic states. This is one step at one site of one model, and another mechanism can be lower. The energies have no vibrations, tunnelling or temperature.", "known_errors": "Against 10 measured activation energies of H₂'s reaction with dangling bonds and of the H's loss, with zero-point terms, HSE06 was 0.35 eV off on average (16% of their size). That missed our marks, but beat predicting no change between like cases. The others' mean misses were: HISS 0.36 eV (17%), r²SCAN 0.39 eV (18%). At the Si and Ge of a channel, its barriers counted from H₂ in the gas were on average 0.33 eV too low (21%), and its energies to free an H atom 0.48 eV too high (18%). Some of the measured barriers count from H₂ dissolved in the oxide, which could move that first error by 0.1 eV (6%) either way. Those are all in Si, SiGe, SiC or SiO₂, and no other material's, passivant's or step's energy was checked. In 162 cases drawn at random, a wider search from another seed found a top over 0.1 eV lower in r²SCAN for 11, by up to 1.05 eV (65% of its barrier). In 124 cases, VASP's r²SCAN barrier on the same structures differed by 0.01 eV on average (0.9%). A site alone was relaxed once from the clean stack's structure, with no search for lower forms. ", "notes": ["In HSE06 and r²SCAN the program warned that an end may lie above its minimum, which would make the barrier from it too low."], "conventions": "The reaction energy is the end's less the start's. Each is this route's own local minimum, with the reactants or the products side by side, and their lowest form can lie well under it. Atoms keep their numbers in the clean stack, but for added ones and the site's own H, which follow those, and z runs across the layers. Each near atom is given in one periodic image, so a bond may cross the cell's edge. An IAO charge is an atom's charge in our DFT code's intrinsic atomic orbitals.", "bonds_in_HSE06": {"broken": ["Si112–Si137", "O232–H234"], "formed": ["Si112–O232", "Si137–H234"]}, "barrier_eV": {"HSE06": 1.49, "HISS": 1.64, "r²SCAN": 1.53, "r²SCAN+rVV10": 1.54, "RPBE": 1.42}, "reverse_barrier_eV": {"HSE06": 2.01, "HISS": 2.27, "r²SCAN": 2.04, "r²SCAN+rVV10": 2.02, "RPBE": 1.76}, "reaction_energy_eV": {"HSE06": -0.51, "HISS": -0.63, "r²SCAN": -0.51, "r²SCAN+rVV10": -0.48, "RPBE": -0.34}, "eV over the neutral site alone and H₂O in the gas": {"start": {"HSE06": 0.14, "HISS": 0.1, "r²SCAN": -0.12, "r²SCAN+rVV10": -0.33, "RPBE": 0.53}, "top": {"HSE06": 1.64, "HISS": 1.74, "r²SCAN": 1.41, "r²SCAN+rVV10": 1.21, "RPBE": 1.95}, "end": {"HSE06": -0.37, "HISS": -0.53, "r²SCAN": -0.62, "r²SCAN+rVV10": -0.81, "RPBE": 0.19}}, "agreement_of_the_functionals": {"spread_of_the_barrier": "0.22 eV, or 15% of HSE06's barrier", "all_give_the_reaction_energy_one_sign": true}, "paths": {"HSE06": {"distance_along_it_angstrom": [0.0, 1.75, 3.41, 4.45, 5.58, 6.58, 7.69], "uncorrected_energy_eV": [0.0, 0.29, 1.49, -0.11, -0.52, -0.54, -0.51], "lengths_angstrom": {"Si112–Si137": [2.43, 2.49, 3.17, 3.47, 3.53, 3.49, 3.54], "Si112–O232": [2.8, 2.22, 1.81, 1.65, 1.64, 1.65, 1.64], "Si137–H234": [3.05, 2.47, 1.9, 1.44, 1.46, 1.46, 1.47], "O232–H234": [0.96, 0.97, 1.06, 1.97, 2.27, 2.22, 2.37]}}, "r²SCAN": {"distance_along_it_angstrom": [0.0, 1.65, 3.46, 4.63, 5.68, 6.77, 7.86], "uncorrected_energy_eV": [0.0, 0.22, 1.53, -0.19, -0.51, -0.52, -0.51], "lengths_angstrom": {"Si112–Si137": [2.44, 2.48, 3.11, 3.51, 3.54, 3.52, 3.56], "Si112–O232": [2.87, 2.43, 1.84, 1.66, 1.64, 1.66, 1.65], "Si137–H234": [3.14, 2.56, 1.88, 1.45, 1.46, 1.46, 1.46], "O232–H234": [0.96, 0.97, 1.09, 2.06, 2.26, 2.24, 2.38]}}}, "hydrogen's_vibrations_in_r²SCAN": {"moving_atoms_with_all_others_held": ["H234"], "harmonic_modes_per_cm": {"start": [344, 1133, 3708], "top": ["366i", 1030, 1827], "end": [876, 930, 2274]}, "zero_point_energy_to_add_eV": {"barrier": {"H": -0.144, "D": -0.102}, "reverse_barrier": {"H": -0.076, "D": -0.054}, "reaction_energy": {"H": -0.068, "D": -0.048}}}, "rates": {"about": "Estimates as (kT/h) exp(−barrier/kT), with any zero-point term above, and with no entropy or tunnelling. They are for atoms that already lie as at that end, so the supply of a reactant isn't in them. A barrier under 0.15 eV has none, nor has a path with no top between its ends, or an end that is held or that lies over a dip. The isotope ratio is from the harmonic partition functions of the modes above. An error of 0.1 eV is a factor of 18 at 125 °C, and of 6 at 400 °C.", "forward at 125 °C": {"log10_per_second": {"HSE06": -4.1, "HISS": -6.0, "r²SCAN": -4.6, "r²SCAN+rVV10": -4.8, "RPBE": -3.2}, "spread_in_decades": 2.8, "rate_over_that_with_D_for_every_moving_H": 4.1}, "forward at 400 °C": {"log10_per_second": {"HSE06": 3.1, "HISS": 1.9, "r²SCAN": 2.8, "r²SCAN+rVV10": 2.7, "RPBE": 3.6}, "spread_in_decades": 1.7, "rate_over_that_with_D_for_every_moving_H": 2.5}, "reverse at 125 °C": {"log10_per_second": {"HSE06": -11.6, "HISS": -14.9, "r²SCAN": -11.9, "r²SCAN+rVV10": -11.7, "RPBE": -8.4}, "spread_in_decades": 6.5, "rate_over_that_with_D_for_every_moving_H": 2.1}, "reverse at 400 °C": {"log10_per_second": {"HSE06": -1.3, "HISS": -3.3, "r²SCAN": -1.6, "r²SCAN+rVV10": -1.4, "RPBE": 0.5}, "spread_in_decades": 3.8, "rate_over_that_with_D_for_every_moving_H": 1.7}}, "electrons_in_HSE06": {"gap of Si₀.₇₅Ge₀.₂₅, eV": 0.9, "start": {"iao_charges": {"O232": -0.75, "H233": 0.39, "H234": 0.39, "Si137": 1.45, "Si112": -0.11}}, "top": {"iao_charges": {"O232": -0.68, "H233": 0.4, "H234": 0.27, "Si137": 1.14, "Si112": 0.34}, "localised orbitals over the valence edge of Si₀.₇₅Ge₀.₂₅": [{"eV": -0.46, "spin": "both", "filling": 1.0, "largest_shares": {"Si137": 0.11, "H234": 0.08, "O179": 0.03, "O232": 0.03}}]}, "end": {"iao_charges": {"O232": -0.82, "H233": 0.39, "H234": -0.22, "Si137": 1.56, "Si112": 0.54}}}, "ends_in_HSE06": {"start": [{"atom": "O232", "bonds_angstrom": {"H234": 0.959, "H233": 0.961}, "bond_angles_degrees": [104.4]}, {"atom": "H233", "bonds_angstrom": {"O232": 0.961}}, {"atom": "H234", "bonds_angstrom": {"O232": 0.959}}, {"atom": "Si137", "bonds_angstrom": {"O166": 1.624, "O179": 1.628, "O205": 1.639, "Si112": 2.435}, "bond_angles_degrees": [103.2, 106.1, 107.2, 111.6, 112.9, 114.8]}, {"atom": "Si112", "bonds_angstrom": {"Si119": 2.348, "Si137": 2.435, "Si109": 2.442, "Ge101": 2.449}, "bond_angles_degrees": [88.3, 100.1, 101.0, 106.7, 108.8, 147.6]}], "end": [{"atom": "O232", "bonds_angstrom": {"H233": 0.959, "Si112": 1.643}, "bond_angles_degrees": [122.7]}, {"atom": "H233", "bonds_angstrom": {"O232": 0.959}}, {"atom": "H234", "bonds_angstrom": {"Si137": 1.467}}, {"atom": "Si137", "bonds_angstrom": {"H234": 1.467, "O179": 1.611, "O205": 1.618, "O166": 1.621}, "bond_angles_degrees": [102.3, 105.3, 108.1, 108.2, 114.5, 117.6]}, {"atom": "Si112", "bonds_angstrom": {"O232": 1.643, "Si109": 2.322, "Si119": 2.358, "Ge101": 2.455}, "bond_angles_degrees": [92.2, 105.6, 108.1, 114.9, 117.0, 119.0]}]}, "near_atoms_in_HSE06_angstrom": {"start": {"H234": [1.55, 0.14, 1.25], "O232": [1.84, -0.62, 0.75], "H233": [1.28, -1.34, 1.05], "Si137": [-0.81, 1.18, -0.38], "Si112": [0.55, -0.33, -1.72], "O166": [-0.46, 1.12, 1.2], "O177": [-0.9, -2.43, 1.38], "O179": [-2.42, 1.06, -0.64], "Si119": [2.05, 1.44, -2.07], "O205": [-0.4, 2.7, -0.8], "O186": [2.97, 1.64, -0.7], "Si159": [-0.25, 1.74, 2.67], "O183": [0.96, 0.91, 3.35], "O170": [-2.58, -2.58, -0.58], "Si132": [-1.32, -1.98, 2.88], "O180": [-2.45, -0.84, 2.86], "Si109": [1.79, -2.44, -1.84], "Ge101": [-0.81, -0.52, -3.75], "Si155": [-1.59, -3.47, 0.33], "Si117": [0.51, 3.2, -2.1], "O190": [-0.01, -1.49, 3.64], "O197": [2.71, -2.82, -0.54], "Si138": [1.18, -0.51, 4.1], "O193": [-0.5, -4.22, -0.57], "Si120": [-3.49, 1.27, -1.89], "O191": [2.56, -1.15, 3.6], "Si98": [-2.28, 1.35, -3.89], "O182": [4.31, 1.73, 1.57], "O222": [3.79, -2.88, 1.83], "Ge106": [-0.95, 3.32, -3.94], "Si154": [3.64, -3.69, 0.45], "Si156": [3.93, -1.82, 3.04], "O175": [-2.02, 4.42, 2.13], "O176": [-2.9, 4.93, -0.35]}, "top, those over 0.1 Å from the start": {"H234": [0.0, 0.0, 0.0], "O232": [0.64, -0.84, -0.04], "H233": [0.18, -1.59, 0.42], "Si137": [-1.02, 1.57, -0.32], "Si112": [0.77, -0.57, -1.83], "O166": [-0.78, 1.57, 1.3], "O179": [-2.65, 1.48, -0.55], "Si119": [1.98, 1.42, -1.97], "O205": [-0.53, 3.08, -0.77], "O186": [2.89, 1.56, -0.59], "Si159": [-0.29, 1.88, 2.77], "O183": [0.92, 0.93, 3.23], "O180": [-2.36, -0.73, 2.84], "Si109": [1.96, -2.59, -1.99], "O197": [2.81, -2.83, -0.59], "O193": [-0.42, -4.15, -0.59], "Si120": [-3.59, 1.37, -1.89], "O191": [2.58, -1.07, 3.48]}, "end, those over 0.1 Å from the start": {"H234": [-0.76, 0.92, -1.35], "O232": [0.19, -1.03, -0.38], "H233": [-0.07, -0.38, 0.27], "Si137": [-1.22, 1.85, -0.32], "Si112": [0.79, -0.63, -1.85], "O166": [-0.61, 1.37, 1.11], "O177": [-0.97, -2.49, 1.49], "O179": [-2.82, 1.73, -0.44], "Si119": [1.94, 1.43, -1.93], "O205": [-0.55, 3.27, -0.7], "O186": [2.88, 1.57, -0.57], "O183": [0.88, 0.85, 3.2], "Si132": [-1.38, -2.01, 2.96], "Si109": [2.0, -2.6, -2.01], "Si117": [0.48, 3.31, -2.02], "O190": [-0.08, -1.54, 3.75], "O197": [2.84, -2.81, -0.61], "O193": [-0.43, -4.14, -0.58], "Si120": [-3.66, 1.45, -1.86], "O191": [2.49, -1.16, 3.48], "Si98": [-2.28, 1.33, -3.79], "O176": [-2.99, 4.88, -0.34]}}, "other_routes_in_r²SCAN": ["Its top lies 0.10 eV under the given one's, and in it Si137–O232 doesn't change as named.", "Its top lies 0.14 eV over the given one's."], "run_times": ["r²SCAN relaxation in our DFT code (231 atoms): 51 s on 16 vCPUs (AMD EPYC).", "r²SCAN single point with a search for lower states in our DFT code, 5 runs (230 to 233 atoms): 128 to 179 s each on 16 vCPUs (AMD EPYC, Intel Xeon).", "sketches of the reaction's routes from a model of springs: 7 s on 2 vCPUs (AMD EPYC).", "searches for saddles and their ends with a learned potential, and not DFT (233 atoms): 133 s on one shared H100.", "r²SCAN single point in our DFT code, 4 runs (233 atoms): 41 to 116 s each on 16 vCPUs (AMD EPYC, Intel Xeon).", "r²SCAN relaxation of a reaction's end in our DFT code, 9 runs (230 to 233 atoms): 89 to 622 s each on 16 vCPUs (AMD EPYC, Intel Xeon).", "r²SCAN elastic band in our DFT code, 3 runs (233 atoms): 708 to 1,054 s each on 16 vCPUs (AMD EPYC).", "HSE06 relaxation in our DFT code (231 atoms): 279 s on 16 vCPUs (AMD EPYC).", "HSE06 single point with a search for lower states in our DFT code (231 atoms): 31 s on one H200.", "HSE06 relaxation of a reaction's end in our DFT code, 3 runs (230 to 233 atoms): 306 to 408 s each on 16 vCPUs (AMD EPYC, Intel Xeon).", "HSE06 elastic band in our DFT code (233 atoms): 2,447 s on 32 vCPUs (AMD EPYC).", "HSE06 single point with a search for lower states in our DFT code, 4 runs (230 to 233 atoms): 498 to 690 s each on 32 vCPUs (AMD EPYC, Intel Xeon).", "HISS single point with a search for lower states in our DFT code, 4 runs (230 to 233 atoms): 619 to 1,101 s each on 32 vCPUs (AMD EPYC, Intel Xeon).", "HISS single point with a search for lower states in our DFT code (231 atoms): 48 s on one H200.", "RPBE single point with a search for lower states in our DFT code, 5 runs (230 to 233 atoms): 101 to 195 s each on 16 vCPUs (AMD EPYC, Intel Xeon).", "r²SCAN+rVV10 single point with a search for lower states in our DFT code, 5 runs (230 to 233 atoms): 117 to 221 s each on 16 vCPUs (AMD EPYC, Intel Xeon).", "r²SCAN displacements of hydrogen in our DFT code, 3 runs (233 atoms): 158 to 224 s each on 16 vCPUs (AMD EPYC, Intel Xeon)."]}